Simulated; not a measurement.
{"formula": "AgBiOS", "space_group": "Pcca", "property": "refractive index and optical absorption", "method": {"name": "r²SCAN by independent particles, moved to HSE06's gap, without excitons, local fields, phonons or spin–orbit coupling", "program": "dft", "known_error": "In our tests on 54 crystals with direct gaps over 1.2 eV, it missed the refractive index measured below the gap by 3% on average, while Abbe numbers were about a quarter too high, and absorption near the edge was often only half the measured."}, "notes": ["If p, d or f levels of Bi form a band edge, spin–orbit coupling mixes them, which can brighten a weak or forbidden transition, though not one that parity forbids, and can shrink the spread between polarisations.", "The onsets share the error of HSE06's gap. In our tests on 56 compounds of Tl, Pb or Bi, HSE06 without spin–orbit coupling missed the measured gap by 0.5 eV on average, and was usually too wide.", "Coordinates of k are in the reciprocal axes of the conventional cell.", "The remaining notes are on the crystal's structure and ground state.", "r²SCAN puts Cu's and Ag's filled d levels too high, so such a compound's gap is typically 0.6 to 1.1 eV too narrow, and can close.", "With spin–orbit coupling a gap in r²SCAN is usually too narrow, so it needn't be nearer the real one than the gap without."], "caution": "Some of these results are doubtful; see the notes after them.", "values": {"refractive_index_at_long_wavelengths": 2.93, "electronic_permittivity": 8.59, "refractive_index_at_589_nm": 3.25, "refractive_index_at_589_nm_by_polarisation": {"along a": 3.29, "along b": 3.14, "along c": 3.33}, "birefringence_at_long_wavelengths": 0.103, "birefringence_at_589_nm": 0.184, "abbe_number": null, "onset_of_direct_absorption_at_1_per_μm_eV": 2.55, "onset_above_band_gap_eV": 0.58, "onset_of_direct_absorption_at_10_per_μm_eV": 2.95, "direct_absorption_at_589_nm_per_μm": 0, "efficiency_of_an_ideal_solar_cell_0.5_μm_thick_by_direct_absorption_percent": 8.3}, "structure": {"cell": {"a": 5.507, "b": 9.437, "c": 5.583}, "sites": [["Ag", "4d", 0.25, 0, 0.1325], ["Bi", "4c", 0, 0.3672, 0.25], ["O", "4e", 0.25, 0.5, 0.0015], ["S", "4c", 0, 0.7933, 0.25]], "relaxed_in": "r²SCAN", "starting_structure": "a calculated one from the Open Quantum Materials Database"}, "ground_state": {"method": "r²SCAN", "program": "dft", "energy_above_hull_meV_per_atom": 0, "magnetic_order": "none"}, "notes_on_the_results": {"notes": ["Every transition is moved up by 0.50 eV, which makes the least direct gap 2.41 eV, as in HSE06. The band gap in HSE06 is 1.96 eV, and without phonons nothing is absorbed between the two.", "The transition across r²SCAN's least direct gap, at the zone-boundary point k = (0, 0.5, 0), is forbidden or nearly so: its Kane energy 2|p|²/m is under 0.01 eV. The first transition at that point whose mean Kane energy is 1 eV or more lies 0.14 eV higher.", "Some polarisation reaches 1 per μm at 2.50 eV, and at 2.81 eV all of them do, a spread of 0.31 eV. By axis, it is first reached at 2.50 eV along a, 2.81 eV along b and 2.58 eV along c.", "Up to 9 eV, the mean ε₂, smoothed by 0.1 eV, has peaks of 11 at 3.4 eV and 14 at 5.0 eV.", "The mean index rises by 0.3875 from 656 to 486 nm, for an Abbe number of 5.8, which doesn't count, since the crystal absorbs at or near those wavelengths.", "Sunlight (AM1.5G) offers 15.4 mA/cm² above the band gap of 1.96 eV, of which a film 500 nm thick on a mirror, with no reflection at its front, absorbs 5.5 by direct transitions. With only the radiative loss of a perfect absorber with that gap, a film's efficiency would be 8.3%. With so indirect a gap a real film also absorbs with a phonon's help, as silicon does, and could be far more efficient.", "Spin–orbit coupling, which is left out, narrows the least direct gap by 0.24 eV, and may move the onsets by as much.", "The remaining notes are on the crystal's structure and ground state.", "The crystal's relaxation began in space group P2_1 with 16 atoms in the primitive cell, and ended within 0.03 Å of the higher symmetry of space group Pcca."]}, "run_times": {"this_property": ["HSE06 single point with band energies (16 atoms, 32 k-points, bands at 3 k-points): 30 s on 16 vCPUs (AMD EPYC).", "r²SCAN single point with independent-particle optics (16 atoms, 60 k-points, 30-point k-mesh for the optics, 150 bands, k·p interpolation between the k-points): 93 s on 4 vCPUs (Intel Xeon).", "r²SCAN single point with independent-particle optics (16 atoms, 60 k-points, 1 k-point for the optics, 25 empty bands): 47 s on 4 vCPUs (Intel Xeon).", "Together these used 17 vCPU-minutes."]}}